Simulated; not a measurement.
{"formula": "Sr2MgPtO6", "space_group": "Fm-3m", "property": "Bader charges", "method": {"name": "r²SCAN, with Bader's analysis of the density", "program": "our DFT code", "known_error": "In our tests on over 100 crystals, our DFT code's and VASP's mean charges of an element differed by 0.01 e in the median, and by about 0.3 e at most, in perchlorates, where our DFT code's match a calculation with all the electrons."}, "notes": ["A Bader charge is not an oxidation state: in a salt it's usually smaller, and in an alloy it also counts how the atoms share the space.", "Our own script averages the atoms' charges, and gives any maximum of the density on a bond between two like atoms of a non-metal or metalloid to those atoms.", "Electrons between the atoms, as in an electride, count as an atom's unless the density has a maximum there.", "The values leave out spin–orbit coupling.", "The remaining notes are on the crystal's structure and ground state.", "Without a U, r²SCAN can turn an insulating oxide or halide with moments into a metal.", "The magnetic orders were compared without spin–orbit coupling, which is strong on Pt, and can change which is lowest.", "r²SCAN can give a metal moments that are too large, or that the real one lacks, and can choose the wrong order."], "caution": "The crystal's structure or ground state is in some doubt; see the notes after the results.", "values": {"mean_charges_e": {"Sr": 1.64, "Mg": 1.77, "Pt": 1.99, "O": -1.17}, "mean_basin_volumes_Å3": {"Sr": 16.0, "Mg": 4.3, "Pt": 10.6, "O": 12.7}}, "structure": {"cell": {"a": 7.891}, "sites": [["Sr", "8c", 0.25, 0.25, 0.25], ["Mg", "4a", 0, 0, 0], ["Pt", "4b", 0.5, 0.5, 0.5], ["O", "24e", 0.255, 0, 0]], "relaxed_in": "r²SCAN", "starting_structure": "a calculated one from the Open Quantum Materials Database"}, "ground_state": {"method": "r²SCAN", "program": "our DFT code", "energy_above_hull_meV_per_atom": 1, "magnetic_order": "antiferromagnetic"}, "notes_on_the_results": {"notes": ["The remaining notes are on the crystal's structure and ground state.", "Spin–orbit coupling takes the ground state's density of states at the Fermi level from 0.32 to 0.41 per eV per atom.", "By the formula's charges, its Pt has four 5d electrons, and in an octahedron spin–orbit coupling usually leaves such an ion with no moment (J = 0). So the real crystal may well have no moments on Pt, and no order of them. In our tests K₂OsBr₆ and Ba₂YIrO₆ kept their moments even with the coupling, though both are really non-magnetic (Warzanowski et al., doi:10.1103/PhysRevB.108.125120, 2023; and Hammerath et al., arXiv:1707.06027, 2017).", "Spin–orbit coupling takes the ground state's largest spin moment from 0.49 to 0.33 μB."]}, "run_times": {"this_property": ["Our DFT code, r²SCAN single point with Bader charges (20 atoms, 512 k-points, spin-polarised): 40 s on 16 vCPUs (AMD EPYC)."]}}